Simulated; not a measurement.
{"formula": "Ba4ScU3O12", "space_group": "C2/m", "property": "band gap", "method": {"name": "HSE06, without phonons or spin–orbit coupling", "program": "dft", "known_error": "We have no test on such magnets, and in our tests on four magnetic dioxides of actinides HSE06 missed the measured gap by 0.3 eV on average."}, "notes": ["Whether the gap is direct is left open, since the calculated cell is nearly 4 copies of a smaller one, whose bands it folds together.", "Spin–orbit coupling, which is left out, splits a partly filled f shell, and may change this gap markedly.", "The remaining notes are on the crystal's structure and ground state.", "The ground state's moments on uranium are the spins alone, without the orbital moments that spin–orbit coupling brings. The real moments on uranium, and their order, may be quite different, or they may vanish.", "r²SCAN+U can choose the wrong magnetic order, or give one to a crystal that really has none.", "With a U, an order of the f orbitals can distort a crystal far more than it really does."], "caution": "The crystal's structure or ground state is in some doubt; see the notes after the results.", "values": {"band_gap_eV": 1.72, "gap_type": null, "least_direct_gap_eV": null, "band_gap_with_spin_orbit_eV": null, "sizes_of_the_largest_moments_within_atomic_spheres_μB": {"U": 1.64}}, "structure": {"cell": {"a": 12.382, "b": 12.275, "c": 8.654, "beta": 90.15}, "sites": [["Ba", "4i", 0.2479, 0, 0.2459], ["Ba", "4i", 0.2518, 0, 0.7495], ["Ba", "8j", 0.004, 0.25, 0.2484], ["Sc", "2a", 0, 0, 0], ["Sc", "2d", 0, 0.5, 0.5], ["U", "2b", 0, 0.5, 0], ["U", "2c", 0, 0, 0.5], ["U", "4e", 0.25, 0.25, 0], ["U", "4f", 0.25, 0.25, 0.5], ["O", "4i", 0.0315, 0, 0.7493], ["O", "4i", 0.4673, 0, 0.2572], ["O", "8j", 0.123, 0.1234, 0.034], ["O", "8j", 0.1258, 0.374, 0.4664], ["O", "8j", 0.1275, 0.3753, 0.0416], ["O", "8j", 0.1294, 0.1271, 0.4546], ["O", "8j", 0.2116, 0.2461, 0.74]], "relaxed_in": "r²SCAN+U (U = 1 eV on uranium)", "starting_structure": "a calculated one from the Alexandria database"}, "ground_state": {"method": "r²SCAN+U", "program": "dft", "energy_above_hull_meV_per_atom": 26, "band_gap_eV": 0.95, "band_gap_with_spin_orbit_eV": 0.69, "magnetic_order": "ferromagnetic", "kind_of_order_is_decided_in_this_method": false}, "notes_on_the_results": {"notes": ["HSE06 was started in more than one way, since it can stay in whichever state of an open shell it begins with.", "The run that is given began from a filling of the orbitals that a search in PBEsol+U had found, with a U on the d or f orbitals in its semilocal first stage alone.", "It ends 0.8 meV per atom below the state that HSE06 reaches from r²SCAN+U's moments alone, on the same structure.", "Another state of the electrons lies only 0.8 meV per atom above this one in HSE06, and has a gap of about 1.8 eV, so the result hangs on a very small difference in energy.", "HSE06 with spin–orbit coupling isn't set up here for magnets. The change that the coupling makes in r²SCAN+U would leave a gap of 1.46 eV, but what it does to this partly filled shell there needn't hold in HSE06.", "The remaining notes are on the crystal's structure and ground state.", "The crystal's relaxation began in space group Im-3m with 20 atoms in the primitive cell, and didn't keep that symmetry.", "The ground state's band edges weren't searched for again with spin–orbit coupling, so its gap with that may be too wide."]}, "run_times": {"this_property": ["HSE06 single point with band energies, 2 runs (40 atoms, 18 k-points, bands at 4 k-points, spin-polarised): 33 min each on 32 vCPUs (Intel Xeon).", "PBEsol+U single point, 2 runs (40 atoms, 4 k-points, spin-polarised): 75 s to 13 min each on 4 vCPUs (Intel Xeon).", "PBEsol+U search for the lowest filling of the orbitals (40 atoms, 4 k-points, spin-polarised, light settings): 12 min on 16 vCPUs (Intel Xeon).", "Together these used 39 vCPU-hours."]}}